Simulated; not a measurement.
{"formula": "Ho5Tl3", "space_group": "I4/mcm", "property": "phonon-limited electrical resistivity", "method": {"name": "An attempt at harmonic phonons and their coupling to the electrons by linear response in r²SCAN, without spin–orbit coupling", "program": "our DFT code", "known_error": "In our tests, several metals that have been made had an imaginary phonon in PBEsol, and of the 48 that didn't, three had one in r²SCAN."}, "notes": ["The remaining notes are on the crystal's structure and ground state.", "Ho is calculated as trivalent, with its 4f electrons held in the core, so their moment and levels are left out. Its PAW file is pslibrary's, regenerated with an added f projector that was set by agreement with VASP.", "The ground state's values with spin–orbit coupling are our DFT code's without it, plus the changes that VASP finds in r²SCAN, since our DFT code can't add it with our PAW files that hold 4f electrons in the core."], "structure": {"cell": {"a": 7.97, "c": 14.207}, "sites": [["Ho", "4c", 0, 0, 0], ["Ho", "16l", 0.1609, 0.6609, 0.1509], ["Tl", "4a", 0, 0, 0.25], ["Tl", "8h", 0.3651, 0.8651, 0]], "relaxed_in": "r²SCAN", "starting_structure": "a calculated one from the Materials Project"}, "values": {"resistivity_300K_microohm_cm": null}, "ground_state": {"method": "r²SCAN", "program": "our DFT code", "energy_above_hull_meV_per_atom": 29, "magnetic_order_without_4f_moments": "none"}, "notes_on_the_results": {"notes": ["No value is given. In r²SCAN it has an imaginary harmonic phonon, of 1.0i meV at q = (0, 0, 1) in the reciprocal axes of the cell that is given, which is small enough to be an error of the meshes or the functional. In that phonon, Ho has 100% of the atoms' mean square displacement. That displacement is 51% along c and 49% in the plane of a and b. Of the mean square motion between Ho and its nearest neighbours (Tl and Ho), 13% is along the bonds and the rest across them. There were 2 runs, in which the phonons' mesh, the k-points and the Fermi surface's mesh stood for supercells of the following widths. At 11, 34 and 90 Å, a calculated phonon was imaginary, at 0.9i meV. At 11, 45 and 90 Å, a calculated phonon was imaginary, at 1.0i meV. Spin–orbit coupling is left out, which may matter with Tl.", "The remaining notes are on the crystal's structure and ground state.", "Another structure of this formula, one from the Materials Project in space group P6_3/mcm, lies 18 meV per atom below the crystal."]}, "run_times": {"this_property": ["Our DFT code, r²SCAN single point, 2 runs (16 atoms): 21 s (3×3×3 k-mesh) and 59 s (200 k-points) on 4 vCPUs (Intel Xeon).", "Our DFT code, r²SCAN relaxation (16 atoms, 5×5×5 k-mesh, 2 steps): 13 s on 16 vCPUs (Intel Xeon).", "Our DFT code, r²SCAN DFPT electron–phonon coupling with its ground state, Boltzmann resistivity and Eliashberg equations, completed despite an imaginary phonon, 2 runs (16 atoms, 4-point q-mesh, 2,048-point fine k- and q-mesh): 1.8 h (108 k-points) and 1.9 h (256 k-points) on 60 vCPUs (Intel Xeon).", "Together these used 218 vCPU-hours."]}}